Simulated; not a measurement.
{"formula": "BaMn4Se8", "space_group": "R-3m", "property": "Bader charges", "method": {"name": "r²SCAN+rVV10, with Bader's analysis of the density", "program": "our DFT code", "known_error": "In our tests on over 100 crystals, our DFT code's and VASP's mean charges of an element differed by 0.01 e in the median, and by about 0.3 e at most, in perchlorates, where our DFT code's match a calculation with all the electrons."}, "notes": ["Sites are numbered by element in the order of the structure's list, and are given only where an element's atoms differ by 0.05 e or more.", "A Bader charge is not an oxidation state: in a salt it's usually smaller, and in an alloy it also counts how the atoms share the space.", "Our own script averages the atoms' charges, and gives any maximum of the density on a bond between two like atoms of a non-metal or metalloid to those atoms.", "Electrons between the atoms, as in an electride, count as an atom's unless the density has a maximum there.", "The remaining notes are on the crystal's structure and ground state.", "Without a U, r²SCAN+rVV10 can turn an insulating sulfide or selenide with moments into a metal, as r²SCAN did GaV₄S₈ in our tests, though most such metals had no gap in HSE06 either.", "r²SCAN+rVV10 can give a metal moments that are too large, or that the real one lacks, and can choose the wrong order."], "caution": "The crystal's structure or ground state is in some doubt; see the notes after the results.", "values": {"mean_charges_e": {"Ba": 1.51, "Mn": 1.19, "Se": -0.79}, "charges_of_unlike_sites_e": {"Se1": -0.69, "Se2": -0.82}, "mean_basin_volumes_Å3": {"Ba": 30.9, "Mn": 10.5, "Se": 32.0}}, "structure": {"cell": {"a": 7.259, "c": 23.353}, "sites": [["Ba", "3a", 0, 0, 0], ["Mn", "3b", 0, 0, 0.5], ["Mn", "9d", 0.5, 0, 0.5], ["Se", "6c", 0, 0, 0.2264], ["Se", "18h", 0.1658, 0.8342, 0.1059]], "relaxed_in": "r²SCAN+rVV10", "starting_structure": "a calculated one from the Alexandria database"}, "ground_state": {"method": "r²SCAN+rVV10", "program": "our DFT code", "energy_above_hull_meV_per_atom": 74, "magnetic_order": "ferromagnetic", "kind_of_order_is_decided_in_this_method": false}, "notes_on_the_results": {"notes": ["The basins leave out 7% of the cell, where the density is under 0.001 electrons per bohr³.", "The remaining notes are on the crystal's structure and ground state.", "The magnetic order is undecided, since the lowest states are too close to rank with confidence.", "The Mn ions lie on a symmetry axis and, by a rough count from the net moment, may have their d level partly filled. Uniform strains that split it led to no clearly lower state, but no run started from a Jahn–Teller distortion that alternates from ion to ion. So r²SCAN+rVV10 could have missed a gap that needs such a distortion, or an order of the orbitals or charges."]}, "run_times": {"this_property": ["Our DFT code, r²SCAN+rVV10 single point with Bader charges (13 atoms, 400 k-points, spin-polarised): 61 s on 16 vCPUs (AMD EPYC)."]}}